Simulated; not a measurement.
{"formula": "Ag3AsO4", "space_group": "R3c", "property": "effective masses", "method": {"name": "r²SCAN without spin–orbit coupling or phonons, as the bare bands' conductivity masses, averaged over each edge's carriers at 300 K", "program": "The DFT code and BoltzTraP2 26.3.1"}, "notes": ["A carrier's mass is the harmonic mean over directions.", "The distance to the next band is the least at one k-point, among the states within 0.1 eV of the edge.", "Coordinates of k are in the reciprocal axes of the conventional cell.", "The remaining notes are on the crystal's structure and ground state.", "r²SCAN puts Cu's and Ag's filled d levels too high, so such a compound's gap is typically 0.8 to 1.5 eV too narrow, and can close."], "caution": "Some of these results are doubtful; see the notes after them.", "values": {"electron_mass_mₑ": 0.43, "electron_masses_by_direction_mₑ": {"in the ab plane": 0.49, "along c": 0.35}, "electron_density_of_states_mass_mₑ": 0.44, "effective_density_of_conduction_states_at_300_K_per_cm3": 7.3e+18, "conduction_bottom_at": "Γ", "distance_to_the_next_conduction_band_eV": 4.01, "hole_mass_mₑ": 2.4, "hole_masses_by_direction_mₑ": {"in the ab plane": 2.4, "along c": 2.5}, "hole_density_of_states_mass_mₑ": 5.6, "effective_density_of_valence_states_at_300_K_per_cm3": 3.4e+20, "valence_top_at": "zone-boundary point k = (0.5, 0.5, 0)", "distance_to_the_next_valence_band_eV": 0.1}, "structure": {"cell": {"a": 8.695, "c": 10.609}, "sites": [["Ag", "18b", 0.0305, 0.2667, 0], ["As", "6a", 0, 0, 0.237], ["O", "6a", 0, 0, 0.396], ["O", "18b", 0.2123, 0.0951, 0.1814]], "relaxed_in": "r²SCAN", "starting_structure": "a calculated one from the Alexandria database"}, "ground_state": {"method": "r²SCAN", "program": "dft", "energy_above_hull_meV_per_atom": 7, "magnetic_order": "none"}, "notes_on_the_results": {"notes": ["The gap of these bands, 0.39 eV, is well under HSE06's with spin–orbit coupling, 1.40, so their edges may be other states than the real ones, or have other shapes.", "The remaining notes are on the crystal's structure and ground state.", "The crystal lies 7 meV per atom above another structure of this formula, one built by analogy with a form of Ag₃VO₄, in space group C2/c."], "on_the_method": {"known_error": "These bands' gap is far from HSE06's, which our tests don't cover, and a light band's mass can then be off by a factor of two or more."}}, "run_times": {"this_property": ["r²SCAN single point with band energies, 2 runs (16 atoms, 108 k-points): 20 s (bands at 35 k-points) and 20 s (bands at 31 k-points) on 4 vCPUs (AMD EPYC).", "r²SCAN single point with band energies, 4 runs (16 atoms, 108 k-points): from 20 s (bands at 218 k-points) to 46 s (bands at 320 k-points) on 16 vCPUs, summing to 1.9 min.", "BoltzTraP2, band interpolation and Boltzmann transport (16 atoms, 6 bands, 503 irreducible k-points): 23 s on 4 vCPUs (AMD EPYC).", "Together these used 35 vCPU-minutes."]}}